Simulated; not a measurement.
{"material": "amorphous Hf₅₀Lu₃₉Si₁₁ oxynitride with 13% N", "nominal_atomic_percent": {"Hf": 18.55, "Lu": 14.47, "N": 8.18, "O": 54.72, "Si": 4.08}, "how_its_cells_were_made": "The learned potential PET-MAD-S 1.6 cooled 6 melts of about 97 atoms (starting temperature 4300 to 4500 K) at 95 to 99 K/ps, with its pressure corrected to DFT's, to 45% of their starting temperature, and then to 300 K in a few ps. VASP, in r²SCAN+rVV10 without spin, then relaxed each glass's atoms and volume at 0 K. Springs kept the hot anions from pairing. So fast a quench leaves more disorder than a real glass has, and the composition may really crystallise or unmix.", "cell": "Number 4 of 6. One cell's values scatter about the glass's.", "atoms_in_the_cell": {"Hf": 18, "Lu": 14, "N": 8, "O": 53, "Si": 4}, "structure": {"method": "A learned potential's quench, last relaxed in r²SCAN+rVV10 by our DFT code.", "cubic_cell_side_angstrom": 10.873, "positions_angstrom": {"Hf": [[8.37, 8.98, 8.0], [8.86, 1.88, 2.43], [4.85, 1.27, 6.59], [1.82, 8.79, 0.06], [7.14, 7.32, 3.57], [2.58, 3.91, 2.13], [7.49, 6.25, 10.86], [7.71, 10.59, 4.85], [8.14, 6.02, 6.9], [2.63, 9.87, 5.48], [6.38, 0.69, 9.84], [10.64, 8.99, 3.12], [1.04, 0.44, 8.58], [9.46, 9.36, 0.18], [5.91, 4.18, 1.8], [0.56, 1.25, 0.59], [3.75, 6.36, 9.85], [3.53, 2.97, 10.04]], "Lu": [[0.11, 3.93, 7.32], [7.79, 3.65, 5.0], [8.94, 3.65, 10.3], [5.26, 8.03, 6.21], [5.72, 8.92, 0.52], [0.65, 7.81, 7.87], [9.8, 5.64, 2.91], [6.28, 3.93, 8.44], [10.82, 0.78, 5.36], [0.55, 5.65, 0.07], [8.47, 1.84, 7.42], [5.66, 1.18, 2.76], [4.65, 4.72, 5.03], [3.92, 7.3, 3.02]], "N": [[4.26, 10.1, 6.99], [9.98, 2.5, 0.87], [0.13, 8.22, 1.04], [1.83, 1.88, 9.83], [2.22, 9.59, 9.02], [7.62, 2.22, 9.32], [1.34, 10.44, 3.84], [8.91, 4.07, 6.9]], "O": [[4.17, 5.18, 2.4], [7.07, 5.8, 2.09], [7.59, 0.25, 2.95], [0.94, 10.35, 6.74], [3.14, 3.3, 3.99], [7.16, 2.56, 1.73], [9.96, 8.51, 9.27], [10.72, 10.8, 10.05], [6.57, 4.37, 10.77], [6.92, 7.76, 7.63], [5.95, 0.24, 0.8], [5.93, 3.48, 3.79], [3.02, 1.08, 5.53], [9.5, 7.57, 6.99], [3.7, 3.2, 6.46], [7.79, 8.2, 0.44], [2.82, 6.0, 4.68], [6.23, 5.18, 6.59], [6.98, 8.73, 5.05], [5.72, 8.26, 2.47], [8.22, 5.87, 4.75], [3.4, 7.83, 0.78], [3.84, 0.22, 2.94], [0.5, 7.15, 4.03], [5.44, 6.6, 4.5], [7.9, 5.58, 8.98], [9.65, 9.97, 4.57], [4.84, 1.85, 8.85], [1.99, 10.48, 1.18], [0.83, 5.84, 6.52], [8.15, 10.62, 6.91], [4.02, 7.69, 8.27], [1.03, 2.81, 5.54], [10.61, 1.68, 7.54], [4.95, 9.87, 9.56], [10.02, 10.72, 1.75], [10.75, 4.45, 9.36], [4.24, 4.62, 8.99], [8.79, 1.61, 4.99], [3.86, 8.68, 4.59], [2.61, 4.69, 0.09], [4.27, 2.85, 1.07], [9.18, 3.64, 3.36], [9.0, 7.8, 2.96], [1.83, 8.06, 6.08], [7.82, 10.13, 9.64], [0.92, 4.97, 2.16], [1.76, 1.86, 2.23], [5.84, 0.64, 4.97], [5.54, 6.88, 10.52], [9.31, 5.54, 0.7], [6.49, 2.48, 6.72], [1.71, 6.97, 9.67]], "Si": [[1.49, 6.68, 5.27], [2.61, 2.65, 5.36], [2.3, 0.3, 2.64], [3.83, 9.37, 8.48]]}}, "density": {"method": "The volume that VASP's r²SCAN+rVV10 gave after the learned potential's quench.", "known_error": "It was 4% from the measured density (root mean square) in 45 oxide glasses and dense films.", "g_per_cm3": 8.7}, "thermal_conductivity": {"method": "Calculated by the harmonic theory of Allen and Feldman, in r²SCAN+rVV10 without spin, by our plane-wave PAW DFT code. That relaxed the cell's atoms again at its volume, to 0.003 eV/Å, and found its force constants by perturbation theory, at 500 eV and Γ. They were interpolated to 4×4×4 wavevectors, with the long-ranged forces of the Born charges. A mode's diffusivity sums its couplings to the others by the heat flux, and we gave that sum's delta function a Gaussian's standard deviation of 1.1 meV, which is four spacings of the lower half of the modes. The modes have Bose–Einstein statistics, and the structure is frozen at every temperature. Anharmonicity, the long free paths of sound waves, any electrons' heat and a film's interfaces are left out.", "known_error": "It usually reads low, and it failed its check on films. For about 55 bulk oxide glasses at room temperature, it gave a median 0.8 of the measured value, and 0.65 to 1.1 for eight in ten. About a quarter of those were measured as diffusivities, which we multiplied by our own heat capacities. For 19 oxide and nitride films the median was 0.8 too, but that range was 0.5 to 1.6, and it predicted the changes between one laboratory's films no better than assuming none. In–Zn and In–Ga–Zn oxides read 0.45 to 0.75, and no oxide of Hf or Zr could be checked. Other temperatures are nearly unchecked, and the cold values can be much lower still, as Si₃N₄'s was at 100 K.", "at_300_k_w_per_m_k": 0.704, "along_x_y_and_z_at_300_k_w_per_m_k": [0.698, 0.71, 0.703], "by_temperature_w_per_m_k": {"100 K": 0.377, "150 K": 0.5, "200 K": 0.592, "250 K": 0.657, "300 K": 0.704, "400 K": 0.762, "500 K": 0.795, "600 K": 0.814}}, "dielectric_response": {"method": "Perturbation theory in r²SCAN+rVV10 by our DFT code, on a shifted 2×2×2 mesh, with the ions' part from the harmonic modes at Γ. One soft mode can dominate that part in a cell.", "known_error": "These weren't themselves checked against measurements. In 356 oxide cells both constants were a median 2% above those of a method in VASP, whose static constant erred by about 25% against measured oxides. That one was 1.6 to 1.8 times too high for five of nine films with much La or Zr, and only 0.4 to 0.6 of the four highest measured constants, those of Nb₂O₅, SrTa₂O₆, LaLuO₃ and a bismuth borate.", "electronic_dielectric_constant": 4.27, "static_dielectric_constant": 17.5, "mean_born_charges_e": {"Hf": 4.79, "Lu": 3.7, "N": -2.96, "O": -2.42, "Si": 3.41}}, "run_times": ["r²SCAN+rVV10 relaxation, perturbation theory with a field and Allen–Feldman sums in our DFT code (97 atoms): 880 s on 16 vCPUs (AMD EPYC)."]}